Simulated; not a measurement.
{"formula": "C", "crystal": "diamond", "space_group": "Fd-3m", "property": "how much a point defect lowers the lattice thermal conductivity", "of": {"defect": "W on C's site", "site": "8a (0.125, 0.125, 0.125)", "charge": 1, "unpaired_electrons": 1, "guest's_distance_from_that_site_in_r²SCAN_Å": 0.0, "masses_amu": {"W": 183.8, "C": 12.0}, "1e20_per_cm3_as_percent_of_the_atoms": 0.056}, "series": ["Defects on C's site in diamond, at a charge of +1, as scatterers of heat", "W on C's site in diamond, at each charge, as a scatterer of heat", "W on C's site in different crystals, at a charge of +1, as a scatterer of heat"], "method": {"programs": "VASP 6.6.1 for the forces, phono3py 4.13 for three-phonon scattering and the Boltzmann equation, FourPhonon 1.3 for four-phonon scattering, and our own scripts for the sum over the three lowest branches, isotope scattering (by Tamura's formula), relaxations, force constants and T-matrix", "steps": ["The defect's spin and starting structure were taken from a separate search of ours in VASP, among several structures. By that search's energies in r²SCAN, set against HSE06's band edges, this is its stable charge for Fermi levels from 0.52 to 1.36 eV above the valence-band top, in a gap of 5.3 eV.", "It was relaxed in r²SCAN in supercells of 64 and 216 sites, and from r²SCAN's structure in HSE06 and in PBEsol in 64, each at that method's own lattice constants, in a uniform background charge, with its spin held. Since one k-point can distort a defect in the small supercell, r²SCAN relaxed it there with 4 symmetric ones, and the force that one alone then leaves was taken out of the other two methods' relaxations. Its distances and stretching constants are given for the large supercell in r²SCAN, and for the small one in the other two. ", "In each of those, force constants were calculated for the guest and its first neighbours, and for any far-moved or spin-bearing atoms and their neighbours, by moves of ±0.02 Å, with symmetry used for equivalent atoms. In r²SCAN's small supercell that was done for the nearest 17 atoms, out to about the second neighbours, and every method takes the outer ones' part from there. HSE06 and PBEsol take the change from the small supercell to the large one from r²SCAN. Further out, to about 7 Å, the change in the force constants comes from the defect's strain and the pure crystal's third-order constants.", "Each phonon's rate of scattering is the T-matrix's, which holds to all orders for one defect in an endless crystal (after Mingo and others, 2010). It's averaged over the defect's orientations, multiplied by the concentration, and added to the phonon's other rates. A rate that is given for a frequency is a weighted mean over the phonons within about 12% of it, each scaled to it as the fourth power (or within about 20% and as the square, for the pure crystal's). So near a sharp resonance it can be far from the rate at that very frequency. Mass and bonds interfere, so their separate parts don't add up to the whole. A resonance here is a frequency at which one scattering channel's phase shift rises through an odd multiple of π/2, where that channel scatters as strongly as it can. It may be sharp or very broad, and is counted only if the shift goes on by at least 0.1π before it falls back. The shifts are found with the crystal's spectrum smoothed over about 0.2% of its highest frequency, so a resonance that needs a sharper feature of that spectrum, such as a flat band's edge, isn't counted. In 200 tests on coarser grids of frequencies and wavevectors, 96% gave the same result within 3%. In the others the lowest resonance moved by up to 60%, or was found on only one grid.", "The pure crystal was relaxed in each method, at 0 K and with no thermal expansion. HSE06's was relaxed in r²SCAN with the hybrid's change in the forces and stress added, as found in a supercell of 64 atoms.", "Its harmonic force constants come from moving each atom by ±0.02 Å, in r²SCAN in a supercell of 216 atoms. HSE06's and PBEsol's are those, plus the method's own difference from r²SCAN in 64 atoms. Each supercell has one k-point, away from Γ, and a cutoff of 420 eV.", "Its third- and fourth-order constants were fitted to the forces in small, randomly shaken supercells, in r²SCAN and in PBEsol. HSE06 has no fit of its own. It takes r²SCAN's, with the third order multiplied by 1.06, the ratio of the two methods' cubic forces in one shaken supercell.", "The conductivity is the lattice's alone, with three-phonon, four-phonon and natural isotope scattering, and is a mean over directions unless one is named. Relaxation times were summed over a mesh of 29,791 wavevectors, except in the three lowest branches, which our own script summed over 6,000 distinct ones that crowd towards Γ. There the three- and four-phonon rates are interpolated, with the three-phonon ones near Γ calculated on meshes two and four times as fine. For longer waves than were calculated, both are taken to fall as the square of the frequency. What the full solution of the Boltzmann equation adds to the relaxation times' result was taken from a mesh of 9,261 wavevectors, and the tunnelling between branches was added."], "known_error": "This method missed our pass mark against measurements at 300 K. For 11 impurities that give few free carriers, r²SCAN's added thermal resistivity is typically off by a factor of 1.6, either way, where the mark was 1.5. The worst three are off by 2.5 to 3, and the conductivity itself typically by 22%. Of 21 pairs of their samples that differ clearly, 15 are in the right order. A twelfth impurity gave no result. It's much worse for dopants that give free carriers. For five in Si, 3C-SiC and GaN, the measured added resistivity is typically four times r²SCAN's, and can be far more, probably because the carriers' own scattering is left out. So these values aren't those of a crystal with that many free carriers. The change in the force constants is cut off beyond the nearest atoms, in every method alike. Against r²SCAN's own forces for a frozen sound wave, on ten dopants, that put the bonds' part of the scattering off by about 10% in the middle of the acoustic band, and by a typical factor of 1.5 (2.7 at worst) at the lowest frequencies tested, either way. Against published calculations of 12 defects, r²SCAN's added resistivity is within 40% for nine. For three shallow dopants it's about two to four times smaller than theirs, which we haven't explained."}, "results": {"r²SCAN": {"mean_conductivity_at_300_K_without_free_carriers_W_per_m_K": {"pure": 2250, "1e17 per cm³": 2210, "1e18 per cm³": 1980, "1e19 per cm³": 1170, "1e20 per cm³": 322, "1e21 per cm³": 67.0}, "defects_per_cm3_that_lower_it_by": {"a tenth": 7.9e+17, "half": 1.1e+19}, "with_1e20_defects_per_cm3": {"fall_at_300_K_percent": 86, "added_thermal_resistivity_at_300_K_m_K_per_kW": 2.7, "conductivity_at_300_K_with_part_of_the_scattering_W_per_m_K": {"the change of mass alone": 489, "the change of the bonds alone": 419}, "other_conductivities_W_per_m_K": {"at 200 K": {"pure": 4770, "with_defects": 352}, "at 400 K": {"pure": 1540, "with_defects": 332}, "at 600 K": {"pure": 964, "with_defects": 324}, "with boundaries that limit free paths to 20 nm, at 300 K": {"pure": 77.9, "with_defects": 57.6}, "with boundaries that limit free paths to 100 nm, at 300 K": {"pure": 314, "with_defects": 138}, "with boundaries that limit free paths to 1000 nm, at 300 K": {"pure": 1220, "with_defects": 223}}, "below_which_half_of_the_heat_is_carried_by_relaxation_times_at_300_K": {"frequency_THz": {"pure": 14}, "free_path_nm": {"pure": 500}}, "mean_scattering_rates_of_phonons_at_300_K_per_ns": {"4 THz": {"by_the_defects": 1900, "by_their_mass_alone": 26, "by_their_bonds_alone": 3.3, "in_the_pure_crystal": 4.3}, "6 THz": {"by_the_defects": 51, "by_their_mass_alone": 1400, "by_their_bonds_alone": 26, "in_the_pure_crystal": 8.7}, "8 THz": {"by_the_defects": 66, "by_their_mass_alone": 240, "by_their_bonds_alone": 180, "in_the_pure_crystal": 13}, "12 THz": {"by_the_defects": 200, "by_their_mass_alone": 75, "by_their_bonds_alone": 430, "in_the_pure_crystal": 19}, "16 THz": {"by_the_defects": 250, "by_their_mass_alone": 54, "by_their_bonds_alone": 250, "in_the_pure_crystal": 21}, "24 THz": {"by_the_defects": 140, "by_their_mass_alone": 76, "by_their_bonds_alone": 130, "in_the_pure_crystal": 40}}}, "lowest_resonance": {"frequency_THz": 3.8}, "the_guest's_neighbours": [{"to": "4 C", "distance_Å": 1.86, "stretching_constant_eV_per_Å2": 36.5}], "C's_neighbours_in_the_pure_crystal": [{"to": "4 C", "distance_Å": 1.54, "stretching_constant_eV_per_Å2": 13.8}], "principal_stiffnesses_against_moving_that_atom_alone_eV_per_Å2": {"W": [46.7, 46.7, 56.2], "C in the pure crystal": [46.2, 46.2, 46.2]}}, "HSE06": {"mean_conductivity_at_300_K_without_free_carriers_W_per_m_K": {"pure": 2510, "1e17 per cm³": 2460, "1e18 per cm³": 2230, "1e19 per cm³": 1340, "1e20 per cm³": 361, "1e21 per cm³": 73.4}, "defects_per_cm3_that_lower_it_by": {"a tenth": 8.4e+17, "half": 1.2e+19}, "with_1e20_defects_per_cm3": {"fall_at_300_K_percent": 86, "added_thermal_resistivity_at_300_K_m_K_per_kW": 2.4, "conductivity_at_300_K_with_part_of_the_scattering_W_per_m_K": {"the change of mass alone": 513, "the change of the bonds alone": 477}, "other_conductivities_W_per_m_K": {"at 200 K": {"pure": 5440, "with_defects": 391}, "at 400 K": {"pure": 1700, "with_defects": 373}, "at 600 K": {"pure": 1060, "with_defects": 365}, "with boundaries that limit free paths to 20 nm, at 300 K": {"pure": 79.3, "with_defects": 59.8}, "with boundaries that limit free paths to 100 nm, at 300 K": {"pure": 323, "with_defects": 148}, "with boundaries that limit free paths to 1000 nm, at 300 K": {"pure": 1300, "with_defects": 248}}, "below_which_half_of_the_heat_is_carried_by_relaxation_times_at_300_K": {"frequency_THz": {"pure": 14}, "free_path_nm": {"pure": 580}}, "mean_scattering_rates_of_phonons_at_300_K_per_ns": {"4 THz": {"by_the_defects": 1600, "by_their_mass_alone": 24, "by_their_bonds_alone": 3.2, "in_the_pure_crystal": 3.3}, "6 THz": {"by_the_defects": 43, "by_their_mass_alone": 1300, "by_their_bonds_alone": 29, "in_the_pure_crystal": 6.9}, "8 THz": {"by_the_defects": 49, "by_their_mass_alone": 270, "by_their_bonds_alone": 240, "in_the_pure_crystal": 11}, "12 THz": {"by_the_defects": 140, "by_their_mass_alone": 78, "by_their_bonds_alone": 360, "in_the_pure_crystal": 17}, "16 THz": {"by_the_defects": 230, "by_their_mass_alone": 55, "by_their_bonds_alone": 240, "in_the_pure_crystal": 19}, "24 THz": {"by_the_defects": 140, "by_their_mass_alone": 75, "by_their_bonds_alone": 130, "in_the_pure_crystal": 38}}}, "lowest_resonance": {"frequency_THz": 3.7}, "the_guest's_neighbours": [{"to": "4 C", "distance_Å": 1.85, "stretching_constant_eV_per_Å2": 38.4}], "C's_neighbours_in_the_pure_crystal": [{"to": "4 C", "distance_Å": 1.53, "stretching_constant_eV_per_Å2": 15.6}], "principal_stiffnesses_against_moving_that_atom_alone_eV_per_Å2": {"W": [47.3, 47.3, 56.8], "C in the pure crystal": [48.9, 48.9, 48.9]}}, "PBEsol": {"no_result": "Relaxed in PBEsol, in the small supercell, its highest filled level lies only 0.08 eV below the lowest empty one of that spin. Its vibrations would then mix those levels, which force constants don't describe."}}, "agreement": "At 300 K, 1e20 of these defects per cm³ lower the mean conductivity by 86% in r²SCAN and 86% in HSE06. So the methods agree closely on the added resistivity, whose largest value is 1.12 times the smallest. Beside that of the C that it replaces, the guest's mean stiffness is 8% higher in r²SCAN and 3% higher in HSE06. In r²SCAN and HSE06 the changes of mass and of the bonds scatter about equally. The lowest resonance is at 3.8 THz in r²SCAN and 3.7 THz in HSE06.", "structure": {"host": {"cell_in_Å": {"r²SCAN": {"a": 3.561}, "HSE06": {"a": 3.543}, "PBEsol": {"a": 3.555}}, "sites_in_r²SCAN": [["C", "8a", 0.125, 0.125, 0.125]], "origin_choice": 2, "starting_structure": "a measured one from the Crystallography Open Database"}, "the_guest's_place_in_r²SCAN_as_fractions_of_the_cell": [0.125, 0.125, 0.125], "nearby_atoms_in_r²SCAN_in_Å_from_the_guest_with_x_along_a_and_y_in_the_plane_of_a_and_b": [["W", 0.0, 0.0, 0.0], ["C", 1.1, -1.07, 1.07], ["C", 1.1, 1.07, -1.07], ["C", -1.1, -1.07, -1.07], ["C", -1.1, 1.07, 1.07], ["C", -0.01, 1.82, 1.82], ["C", -0.01, -1.82, -1.82], ["C", 0.01, 1.82, -1.82], ["C", 0.01, -1.82, 1.82], ["C", -1.85, -1.84, -0.01], ["C", -1.85, 0.01, 1.84], ["C", 1.85, 1.84, -0.01], ["C", 1.85, 0.01, -1.84], ["C", -1.85, -0.01, -1.84], ["C", -1.85, 1.84, 0.01], ["C", 1.85, -1.84, 0.01], ["C", 1.85, -0.01, 1.84]]}, "notes": {"on all the methods": ["These values are for this defect alone, spread at random, with no clusters or precipitates. The higher concentrations may be far more than the crystal can dissolve.", "A charged defect comes with free carriers or with other defects that balance its charge, and their own scattering is left out, as is any heat that carriers conduct. For a shallow dopant, the free carriers can scatter more than the dopant does.", "Scattering by the defect's spin, or by its hopping between equivalent distortions, is left out.", "Spin–orbit coupling is left out.", "In r²SCAN, the added resistivity at 1e20 per cm³ changes by 1.2% without the finest mesh of wavevectors, by relaxation times, and by 2.6% if the second neighbours' own force constants come from the strain alone.", "The pure crystal's own force constants and scattering rates were calculated once beforehand, in 65 core-hours, which the runs below leave out.", "VASP prints its BRMIX warning once in a charged cell's first, rough run, since that starts from neutral atoms' density. That one is harmless."], "on r²SCAN": ["Left free, it lost some of the symmetry of r²SCAN's structure in the small supercell, but gained only 2 meV by that. The single k-point lacks that symmetry too and is the likely cause, so it was relaxed again with the symmetry held, and that is the structure used."]}, "run_times": ["r²SCAN relaxation in VASP, 3 runs (64 to 216 atoms): 455 to 863 s each on 32 vCPUs (AMD EPYC, Intel Xeon).", "r²SCAN relaxation in VASP (64 atoms): 43 s on 16 vCPUs (AMD EPYC).", "r²SCAN force constants in VASP (64 atoms): 861 s on 16 vCPUs (Intel Xeon).", "the change in the force constants, and the supercell's stability, 4 runs: 1 to 3 s each on 4 vCPUs (AMD EPYC, Intel Xeon).", "r²SCAN force constants in VASP, 5 runs (216 atoms): 786 to 1,147 s each on 32 vCPUs (AMD EPYC, Intel Xeon).", "the change in the force constants, matched between the supercells, 2 runs: 2 s each on 4 vCPUs (Intel Xeon).", "the T-matrix, and the Boltzmann equation in phono3py, 2 runs: 312 to 321 s each on 16 vCPUs (Intel Xeon).", "the scattering's phase shifts, for any resonances, 2 runs: 76 to 79 s each on 16 vCPUs (Intel Xeon).", "HSE06 relaxation in VASP (64 atoms): 348 s on 16 vCPUs (AMD EPYC).", "HSE06 single point, with the orbitals' phases, in VASP (64 atoms): 164 s on 16 vCPUs (AMD EPYC).", "HSE06 force constants in VASP (64 atoms): 3,148 s on 16 vCPUs (AMD EPYC).", "PBEsol relaxation in VASP (64 atoms): 120 s on 16 vCPUs (AMD EPYC)."]}